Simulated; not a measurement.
{"material": "amorphous SiO₂/largely crystalline HfO₂ with an oxide layer of Al", "family": "dipole layers between amorphous silica and largely crystalline hafnia", "design": {"dopant": "Al", "codopant": null, "share": 50}, "added_cations_1e14_per_cm2": {"Al": 7.26}, "method": "Learned potentials made this structure. NEP89 quenched the two films, and PET-MAD relaxed them, and then, with every mass set to 25 u, melted the middle of the stack at 5000 K, held it at 3200 K for 4.5 ps, cooled it to 1400 K in 9 ps and then to 100 K, and relaxed it. r²SCAN at 500 eV (PAW, Γ point, dipole correction) then relaxed it for up to 12 steps, towards 0.12 eV/Å. Atoms tagged 0 stayed where the potentials put them, and those tagged 2 moved as one body. The undoped stacks' and crystalline oxides' values were calculated beforehand in the DFT code, with the same PAW files. A threshold shift is the vacuum step of a blank, which is the same stack with a layer of HfO₂, less this stack's.", "check_against_measurements": "This method missed its check: for six elements, differences between mean shifts were 0.32 V off, where 0.25 was allowed and predicting no change gives 0.44. That supports a large change's direction, and not its size. The other quantities are unchecked. Measured with Al alone, in other stacks: +40 mV for each 10¹⁴/cm² (Suarez-Segovia et al., IEEE Electron Device Letters), and +0.12 V for 0.56 nm of its oxide (Zheng et al., IEEE Transactions on Electron Devices, 2022).", "limits": "There is no silicon channel, gate metal or fixed charge, and the layer was put at the interface by hand. The potentials have no explicit long-range electrostatics. PET-MAD's energies favour large dipoles more than r²SCAN's do, so it probably exaggerates differences between layers. The slab's free faces can set its gap. The melt's height is fixed by an assumed volume for each oxide, which the added thickness mostly repeats.", "note": "This is one small glass. Its step scatters from glass to glass by 0.6 to 1.2 V, depending on the layer, so only the mean of many is a prediction. A state's shares are as the DFT code divides it among the atoms, and another division would give other shares.", "zero_of_the_shifts": "The blank only adds HfO₂ to HfO₂, which should shift nothing, yet its vacuum step lies 0.26 ± 0.05 V from that of the stack with no layer, for an unknown cause. So the zero of these shifts is unsure by about that much, and those from the blank were mostly more negative than the measured ones.", "threshold_shift_of_all_cells_V": {"mean": 0.183, "standard_error": 0.08, "cells": 128, "mean_from_the_stack_with_no_layer": 0.448}, "r2SCAN": {"vacuum_step_hafnia_less_silica_eV": -2.963, "slab_gap_eV": 3.327, "highest_filled_state_shares": {"O": 0.96, "Si": 0.02, "Hf": 0.0, "Al": 0.02}, "lowest_empty_state_shares": {"O": 0.4, "Si": 0.0, "Hf": 0.59, "Al": 0.0}, "threshold_shift_V": 2.229, "largest_force_left_eV_per_angstrom": 0.093, "dopants": {"Al": {"effective_coordination_number": 3.92, "oxygen_bond_angstrom": 1.777, "share_of_its_oxygens_on_Si": 0.38, "share_of_its_oxygens_on_Hf": 0.71}}, "Si_O_Si_bridges": 42, "oxygens_on_one_Si": 12, "O_O_bonds": 0}, "structure_from_the_learned_potentials": {"cell_angstrom": [10.5, 10.5, 29.0], "elements": "O O Si O O O O O O O Si O O O Si Si O O Si Si O O Si Si O O Si O Si Si O Si Si Si Si Si O Si Si O Si O Si O O O O O Si O O O O O O Si O O O O O O O Si O O Si O O O O O O Hf Hf Hf O O O Hf O O O O O Hf O O O Hf Hf Hf O O O Hf O O O O O Hf O O O O O O O Hf O O O O Hf O Hf O O Hf Hf O O O Hf O O O O O Hf O Hf Hf Hf Hf O Hf O O O Hf O Hf O O O O O Al Al Al O O Al Al Al O O O Al O Al O", "tags": "10100010110100101111011010000011100011111111101011110000100000100001011122112221211122111112122221211212212122121111121221112222222111121112222111111111111111111111", "positions_angstrom": [[8.33, 8.652, 10.287], [10.096, 2.97, 6.334], [1.102, 9.635, 11.652], [10.276, 7.886, 8.457], [8.275, 9.634, 7.813], [0.673, 5.413, 7.575], [8.243, 4.817, 10.666], [6.567, 9.819, 5.668], [1.16, 6.326, 10.017], [1.359, 0.189, 12.871], [7.968, 6.648, 6.682], [7.091, 3.884, 14.654], [10.433, 0.871, 7.878], [6.603, 4.826, 8.675], [7.301, 7.954, 14.473], [10.237, 1.318, 6.323], [4.418, 3.808, 13.348], [8.552, 2.13, 13.361], [7.678, 1.59, 12.083], [2.29, 5.508, 10.827], [8.426, 7.992, 5.827], [3.696, 2.331, 11.361], [4.998, 3.039, 12.054], [3.906, 7.888, 8.233], [3.674, 6.284, 11.13], [9.047, 0.356, 5.699], [1.273, 0.52, 8.709], [5.052, 3.951, 6.853], [8.095, 9.594, 6.201], [8.754, 8.41, 8.765], [5.695, 4.096, 11.049], [4.889, 7.361, 10.874], [3.109, 2.713, 9.901], [2.573, 0.771, 6.169], [4.541, 2.48, 7.304], [5.128, 10.182, 6.334], [2.152, 8.443, 11.805], [8.631, 3.441, 14.308], [8.549, 9.081, 11.834], [7.959, 8.12, 13.016], [6.703, 5.08, 10.262], [5.018, 8.126, 12.256], [6.562, 5.201, 15.439], [2.676, 4.259, 9.885], [1.734, 5.067, 12.293], [2.347, 10.496, 7.605], [6.124, 1.93, 12.393], [4.578, 6.407, 8.084], [9.154, 3.506, 10.292], [10.455, 3.372, 11.186], [6.264, 6.596, 10.559], [8.186, 2.225, 10.666], [7.896, 7.128, 8.252], [5.435, 1.147, 7.016], [3.135, 2.264, 6.508], [9.962, 4.317, 7.296], [7.835, 0.002, 12.034], [4.354, 2.448, 8.91], [2.32, 7.533, 7.994], [6.473, 6.124, 6.325], [8.878, 5.3, 6.572], [1.109, 0.936, 5.488], [4.343, 8.362, 9.707], [0.96, 6.769, 8.469], [9.624, 3.639, 8.743], [4.681, 8.892, 7.219], [5.628, 5.337, 7.476], [1.855, 1.886, 9.354], [3.78, 10.468, 5.41], [10.126, 9.062, 12.027], [5.204, 4.593, 16.114], [1.035, 10.11, 10.05], [5.808, 5.73, 21.58], [7.062, 2.228, 23.161], [2.796, 4.508, 14.2], [5.595, 2.111, 19.41], [8.531, 5.732, 21.766], [5.808, 2.229, 21.579], [5.77, 0.479, 23.536], [3.43, 8.176, 18.403], [5.769, 7.485, 23.535], [7.052, 0.698, 19.338], [10.265, 0.43, 19.894], [5.183, 1.215, 15.78], [0.516, 3.981, 23.528], [9.647, 7.481, 22.054], [5.002, 9.475, 17.808], [1.818, 4.141, 18.949], [4.579, 0.472, 19.995], [4.626, 9.819, 15.706], [8.42, 3.913, 17.84], [7.065, 9.227, 23.161], [7.028, 7.769, 18.832], [3.283, 2.231, 21.775], [5.811, 9.226, 21.578], [9.645, 3.98, 22.053], [0.516, 0.48, 23.528], [7.56, 5.218, 19.102], [8.532, 9.23, 21.767], [4.911, 4.053, 19.907], [6.284, 9.084, 14.961], [4.395, 7.483, 22.066], [3.186, 3.251, 15.872], [8.212, 7.479, 23.584], [2.957, 3.981, 23.588], [4.281, 6.095, 18.134], [5.769, 3.983, 23.536], [1.222, 1.943, 17.44], [8.21, 3.981, 23.58], [1.808, 9.229, 23.161], [9.38, 2.135, 18.088], [0.515, 7.48, 23.528], [4.69, 7.687, 19.997], [2.638, 0.318, 15.82], [5.764, 5.899, 19.507], [6.636, 2.933, 17.694], [0.437, 2.265, 19.349], [0.559, 5.725, 21.572], [9.827, 3.895, 19.887], [1.809, 5.728, 23.16], [7.064, 5.731, 23.161], [9.737, 7.358, 19.869], [0.996, 8.488, 15.114], [10.161, 0.229, 15.657], [9.646, 0.481, 22.055], [3.28, 9.233, 21.775], [2.956, 0.481, 23.59], [3.281, 5.732, 21.774], [0.555, 2.228, 21.573], [8.212, 0.479, 23.583], [4.397, 0.481, 22.066], [9.902, 5.537, 17.808], [8.559, 7.081, 17.784], [0.471, 9.08, 19.388], [6.094, 9.53, 19.484], [4.397, 3.983, 22.064], [3.411, 8.114, 16.446], [3.193, 4.571, 17.507], [4.083, 2.446, 17.899], [0.558, 9.226, 21.573], [8.529, 2.23, 21.767], [1.81, 2.23, 23.16], [2.955, 7.481, 23.588], [0.533, 5.668, 19.464], [1.298, 3.297, 14.018], [7.661, 5.521, 16.608], [2.173, 9.697, 18.733], [3.42, 9.283, 14.12], [3.008, 6.627, 13.974], [0.362, 3.99, 12.721], [5.316, 2.794, 16.428], [1.827, 10.076, 14.432], [9.94, 8.642, 17.641], [9.454, 4.591, 13.588], [2.822, 1.747, 16.711], [3.418, 8.011, 12.905], [2.289, 7.274, 15.422], [8.535, 7.972, 15.665], [2.174, 5.628, 16.159], [9.229, 3.075, 15.82], [10.0, 9.032, 15.891], [6.498, 6.528, 14.557], [10.169, 1.716, 16.498], [1.756, 7.191, 19.104]]}, "structure_after_r2SCAN": {"cell_angstrom": [10.5, 10.5, 29.0], "elements": "O O Si O O O O O O O Si O O O Si Si O O Si Si O O Si Si O O Si O Si Si O Si Si Si Si Si O Si Si O Si O Si O O O O O Si O O O O O O Si O O O O O O O Si O O Si O O O O O O Hf Hf Hf O O O Hf O O O O O Hf O O O Hf Hf Hf O O O Hf O O O O O Hf O O O O O O O Hf O O O O Hf O Hf O O Hf Hf O O O Hf O O O O O Hf O Hf Hf Hf Hf O Hf O O O Hf O Hf O O O O O Al Al Al O O Al Al Al O O O Al O Al O", "tags": "10100010110100101111011010000011100011111111101011110000100000100001011122112221211122111112122221211212212122121111121221112222222111121112222111111111111111111111", "positions_angstrom": [[8.37, 8.751, 10.29], [10.096, 2.97, 6.334], [1.122, 9.745, 11.626], [10.276, 7.886, 8.457], [8.275, 9.634, 7.813], [0.673, 5.413, 7.575], [8.298, 4.947, 10.628], [6.567, 9.819, 5.668], [1.175, 6.355, 10.023], [1.38, 0.394, 12.762], [7.968, 6.648, 6.682], [7.078, 4.333, 14.586], [10.433, 0.871, 7.878], [6.603, 4.826, 8.675], [7.339, 8.384, 14.46], [10.237, 1.318, 6.323], [4.407, 3.97, 13.322], [8.476, 2.42, 13.406], [7.686, 1.759, 12.121], [2.342, 5.554, 10.785], [8.426, 7.992, 5.827], [3.721, 2.42, 11.373], [5.01, 3.15, 12.057], [3.906, 7.888, 8.233], [3.725, 6.317, 11.078], [9.047, 0.356, 5.699], [1.273, 0.52, 8.709], [5.052, 3.951, 6.853], [8.095, 9.594, 6.201], [8.754, 8.41, 8.765], [5.764, 4.186, 11.083], [4.918, 7.415, 10.849], [3.117, 2.728, 9.898], [2.573, 0.771, 6.169], [4.541, 2.48, 7.304], [5.128, 10.182, 6.334], [2.21, 8.596, 11.81], [8.595, 3.796, 14.244], [8.612, 9.231, 11.813], [7.968, 8.314, 12.997], [6.745, 5.158, 10.242], [5.062, 8.215, 12.214], [6.621, 5.652, 15.422], [2.684, 4.278, 9.869], [1.801, 5.174, 12.279], [2.347, 10.496, 7.605], [6.111, 2.014, 12.428], [4.578, 6.407, 8.084], [9.186, 3.61, 10.301], [10.475, 3.49, 11.225], [6.304, 6.676, 10.533], [8.182, 2.374, 10.705], [7.896, 7.128, 8.252], [5.435, 1.147, 7.016], [3.135, 2.264, 6.508], [9.962, 4.317, 7.296], [7.985, 0.189, 12.078], [4.354, 2.448, 8.91], [2.32, 7.533, 7.994], [6.473, 6.124, 6.325], [8.878, 5.3, 6.572], [1.109, 0.936, 5.488], [4.35, 8.404, 9.691], [0.96, 6.769, 8.469], [9.624, 3.639, 8.743], [4.681, 8.892, 7.219], [5.628, 5.337, 7.476], [1.864, 1.87, 9.399], [3.78, 10.468, 5.41], [10.178, 9.146, 12.068], [5.298, 5.058, 16.164], [0.997, 10.104, 10.02], [5.968, 6.251, 21.502], [7.223, 2.749, 23.084], [2.832, 4.794, 14.144], [5.722, 2.609, 19.328], [8.691, 6.253, 21.689], [5.969, 2.75, 21.502], [5.931, 1.0, 23.458], [3.527, 8.647, 18.321], [5.929, 8.006, 23.458], [7.169, 1.181, 19.256], [10.418, 0.948, 19.827], [5.18, 1.649, 15.785], [0.676, 4.502, 23.45], [9.807, 8.001, 21.977], [5.087, 9.934, 17.713], [1.945, 4.621, 18.932], [4.701, 0.972, 19.916], [4.693, 10.236, 15.622], [8.549, 4.386, 17.733], [7.225, 9.748, 23.084], [7.125, 8.269, 18.748], [3.443, 2.752, 21.698], [5.971, 9.746, 21.5], [9.806, 4.501, 21.976], [0.677, 1.001, 23.451], [7.677, 5.757, 18.962], [8.693, 9.75, 21.69], [5.058, 4.559, 19.841], [6.384, 9.602, 14.852], [4.555, 8.004, 21.988], [3.346, 3.677, 15.834], [8.372, 7.999, 23.507], [3.118, 4.501, 23.51], [4.363, 6.582, 18.104], [5.93, 4.504, 23.459], [1.383, 2.423, 17.339], [8.37, 4.501, 23.502], [1.968, 9.75, 23.084], [9.567, 2.654, 17.999], [0.676, 8.001, 23.451], [4.813, 8.212, 19.924], [2.717, 0.74, 15.682], [5.886, 6.42, 19.424], [6.762, 3.395, 17.621], [0.602, 2.788, 19.253], [0.719, 6.245, 21.494], [9.961, 4.404, 19.831], [1.969, 6.249, 23.082], [7.224, 6.251, 23.083], [9.856, 7.855, 19.81], [1.071, 8.885, 15.097], [10.236, 0.693, 15.615], [9.806, 1.002, 21.978], [3.441, 9.754, 21.698], [3.117, 1.002, 23.513], [3.441, 6.253, 21.696], [0.716, 2.749, 21.496], [8.372, 1.0, 23.505], [4.557, 1.002, 21.989], [10.026, 6.026, 17.731], [8.658, 7.538, 17.717], [0.59, 9.591, 19.293], [6.199, 10.024, 19.384], [4.557, 4.504, 21.987], [3.48, 8.52, 16.372], [3.335, 5.001, 17.474], [4.197, 2.896, 17.876], [0.718, 9.746, 21.496], [8.689, 2.75, 21.69], [1.97, 2.751, 23.082], [3.115, 8.001, 23.511], [0.656, 6.172, 19.382], [1.284, 3.592, 14.138], [7.816, 5.955, 16.487], [2.277, 10.201, 18.599], [3.522, 9.618, 14.033], [3.036, 6.917, 13.975], [0.389, 4.17, 12.731], [5.419, 3.246, 16.366], [1.926, 10.412, 14.332], [10.032, 9.112, 17.583], [9.469, 4.873, 13.482], [2.99, 2.14, 16.624], [3.496, 8.279, 12.895], [2.332, 7.624, 15.409], [8.582, 8.445, 15.637], [2.21, 6.025, 16.218], [9.221, 3.502, 15.759], [10.072, 9.502, 15.836], [6.438, 7.03, 14.655], [10.324, 2.219, 16.378], [1.867, 7.721, 19.096]]}, "run_times": ["melt and quench of 2 cells with the learned potential PET-MAD, 64 runs (164 atoms): 2,243 to 5,578 s each on 4 vCPUs (AMD EPYC, Intel Xeon).", "r²SCAN relaxation, 128 runs (164 atoms): 92 to 671 s each on 16 vCPUs (AMD EPYC, Intel Xeon).", "HSE06 single point, 4 runs (164 atoms): 344 to 856 s each on 16 vCPUs (AMD EPYC, Intel Xeon)."]}